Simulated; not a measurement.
{"formula": "MgPdAu", "space_group": "P6_3/mmc", "property": "plasma frequency and Fermi velocity", "method": {"name": "r²SCAN", "program": "The DFT code and BoltzTraP2 26.3.1", "known_error": "In our tests on 28 metals, its plasma frequencies missed the measured ones by 13% in the median and were mostly too high, most of all in the magnets Fe and FeSn, at 1.7 and 2.6 times the measured."}, "notes": ["BoltzTraP2 interpolated the bands from 396 irreducible k-points. The sums over the Fermi surface are at 300 K, without spin–orbit coupling. The plasma frequency is Drude's, unscreened. All electrons are taken to have one mean free path λ, which isn't calculated. Correlations that make electrons heavier are left out."], "caution": "The crystal's structure or ground state is in some doubt; see the notes after the results.", "structure": {"cell": {"a": 4.514, "c": 5.582}, "sites": [["Mg", "2c", "1/3", "2/3", 0.25], ["Pd", "2a", 0, 0, 0], ["Au", "2d", "1/3", "2/3", 0.75]], "relaxed_in": "r²SCAN", "starting_structure": "a calculated one from the Alexandria database"}, "values": {"plasma_frequency_eV": 6.83, "rms_fermi_velocity_1e5_m_per_s": 9.8, "resistivity_times_mean_free_path_1e-16_ohm_m2": 11.0, "lowest_plasma_frequency_eV": 5.67, "highest_plasma_frequency_eV": 7.34, "resistivity_times_mean_free_path_along_best_axis_1e-16_ohm_m2": 9.65, "resistivity_times_mean_free_path_along_worst_axis_1e-16_ohm_m2": 15.0}, "ground_state": {"method": "r²SCAN", "program": "dft", "energy_above_hull_meV_per_atom": 49, "magnetic_order": "none"}, "notes_on_the_results": {"notes": ["The plasma frequency is 7.34 eV in the ab plane and 5.67 along c, with a root mean square of 6.83. On their own k-mesh, these sums have 0.31 states per eV and atom at the Fermi level.", "The resistivity times λ is 9.65 × 10⁻¹⁶ Ω m² in the ab plane and 15.0 along c, with a harmonic mean of 11.0.", "The remaining notes are on the crystal's structure and ground state.", "Another structure of this formula, one from OQMD in space group Cm, lies 36 meV per atom below the crystal."]}, "run_times": {"this_property": ["r²SCAN single point with band energies, 4 runs (6 atoms, 567 k-points): from 12 s (bands at 70 k-points) to 27 s (bands at 320 k-points) on 4 vCPUs (Intel Xeon), summing to 80 s.", "r²SCAN single point with band energies (6 atoms, 567 k-points, bands at 396 k-points): 14 s on 16 vCPUs (Intel Xeon).", "BoltzTraP2, band interpolation and Boltzmann transport, 3 runs (6 atoms, 4 bands): from 7 s (70 irreducible k-points) to 9 s (396 irreducible k-points) on 4 vCPUs (AMD EPYC), summing to 24 s.", "Together these used 11 vCPU-minutes."]}}